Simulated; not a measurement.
{"formula": "Mg2InSbN4", "space_group": "Pmn2_1", "property": "lattice thermal conductivity", "of": {"temperature_K": 300}, "method": {"name": "the phonons' Boltzmann equation with three-phonon, four-phonon and isotope scattering, and wave-like tunnelling between branches, on forces from r²SCAN", "program": "The DFT code, phono3py 4.13 and FourPhonon 1.3, with our own scripts for the force constants", "known_error": "In our test of r²SCAN near 300 K on 44 crystals that are bonded in three dimensions, it lay typically 13% above single crystals' measured values and 50% above polycrystals', and one in ten was off by a factor of 2."}, "notes": ["The crystal is taken as perfectly ordered, and any mixing of its elements on one kind of site, as in a solid solution, would usually lower the conductivity, and greatly if their masses differ widely.", "The conductivity is a mean over directions, for the perfect lattice as it is at 0 K, whether or not that survives to this temperature.", "The force constants were fitted to the forces in 86 randomly displaced supercells, with Born charges found by perturbation theory with r²SCAN.", "The strongest bonds set the cubic forces' share, which says little of a loosely held atom.", "The carriers' medians are weighted by the heat that each mode carries, and that of the free path needn't be the product of the other two. These medians follow whichever modes still carry the heat, so more scattering can raise them.", "Branches are counted from the lowest at each wavevector.", "The phonons' mesh has 441 wavevectors, and a listed mode's share of the heat is that of all its equivalent wavevectors together. The modes nearest Γ also stand for the longer waves that the mesh misses, so their shares, and those of the lowest frequencies, depend on the mesh.", "The grains' walls are taken to scatter every phonon. The values by axis within one grain have the bulk crystal's tunnelling.", "Wavevectors q are in the reciprocal axes of the conventional cell.", "The values leave out spin–orbit coupling.", "The remaining notes are on the crystal's structure and ground state.", "The gap in r²SCAN is typically 20 to 30% too narrow, by our tests."], "values": {"conductivity_W_per_m_K": 49, "conductivity_by_axis_W_per_m_K": {"a": 61, "b": 37, "c": 48}, "isotopically_pure_conductivity_W_per_m_K": 50, "conductivity_in_100_nm_grains_W_per_m_K": 15, "conductivity_by_axis_within_one_100_nm_grain_W_per_m_K": {"a": 22, "b": 8.8, "c": 14}, "frequency_below_which_heat_is_carried_in_100_nm_grains_cm-1": {"50%": 100, "90%": 258}, "percent_of_heat_by_the_lowest_three_branches_in_100_nm_grains": 50, "lattice_thermal_diffusivity_mm2_per_s": 22, "isochoric_heat_capacity_MJ_per_m3_K": 2.18, "heat_carriers": {"median_free_path_nm": 290, "median_speed_km_per_s": 3.3, "median_lifetime_ps": 82, "percent_of_heat_capacity_that_carries_half_the_heat": 0.96}, "frequency_below_which_heat_is_carried_cm-1": {"50%": 68, "90%": 144}, "percent_of_heat_by_frequency_cm-1": {"0 to 25": 8, "25 to 50": 24, "50 to 75": 24, "75 to 100": 23, "100 to 125": 9, "125 to 150": 3, "150 to 175": 2, "175 to 200": 1, "200 to 225": 1, "225 to 250": 1, "over 250": 4}, "percent_of_heat_by_branch": {"1": 28, "2": 29, "3": 21, "4": 4, "5": 4, "6": 3, "7 to 48": 10}, "modes_that_carry_the_most_heat": [{"branch": 3, "at": "q = (1/7, 0, 0)", "equivalent_wavevectors": 2, "frequency_cm-1": 48, "speed_km_per_s": 6.7, "lifetime_ps": 190, "percent_of_heat": 2.5}, {"branch": 3, "at": "q = (0, 1/7, 0)", "equivalent_wavevectors": 2, "frequency_cm-1": 51, "speed_km_per_s": 6.2, "lifetime_ps": 180, "percent_of_heat": 2.5}, {"branch": 1, "at": "q = (1/7, 0, 1/9)", "equivalent_wavevectors": 4, "frequency_cm-1": 33, "speed_km_per_s": 3.5, "lifetime_ps": 380, "percent_of_heat": 2.4}, {"branch": 2, "at": "q = (0, 0, 1/9)", "equivalent_wavevectors": 2, "frequency_cm-1": 23, "speed_km_per_s": 3.3, "lifetime_ps": 760, "percent_of_heat": 2.4}, {"branch": 2, "at": "q = (1/7, 0, 0)", "equivalent_wavevectors": 2, "frequency_cm-1": 25, "speed_km_per_s": 3.5, "lifetime_ps": 610, "percent_of_heat": 2.3}, {"branch": 1, "at": "q = (0, 0, 1/9)", "equivalent_wavevectors": 2, "frequency_cm-1": 22, "speed_km_per_s": 3.2, "lifetime_ps": 720, "percent_of_heat": 2.2}, {"branch": 1, "at": "q = (0, 1/7, 1/9)", "equivalent_wavevectors": 4, "frequency_cm-1": 35, "speed_km_per_s": 3.3, "lifetime_ps": 360, "percent_of_heat": 2.2}, {"branch": 3, "at": "q = (1/7, 1/7, 1/9)", "equivalent_wavevectors": 8, "frequency_cm-1": 78, "speed_km_per_s": 5.6, "lifetime_ps": 69, "percent_of_heat": 2.1}], "heat_capacity_weighted_anharmonic_linewidth_percent_of_frequency": 0.42, "cubic_forces_at_classical_thermal_displacements_percent_of_harmonic": 16, "four_phonon_percent_of_heat_carrying_phonons_scattering": 4, "tunnelling_percent_of_conductivity": 0}, "structure": {"cell": {"a": 6.831, "b": 5.943, "c": 5.486}, "sites": [["Mg", "4b", 0.2492, 0.167, 0], ["In", "2a", 0, 0.3351, 0.4989], ["Sb", "2a", 0, 0.6701, 0.9952], ["N", "2a", 0, 0.349, 0.1022], ["N", "2a", 0, 0.6779, 0.632], ["N", "4b", 0.2355, 0.8337, 0.1177]], "relaxed_in": "r²SCAN", "starting_structure": "a calculated one from the Alexandria database"}, "ground_state": {"method": "r²SCAN", "program": "dft", "energy_above_hull_meV_per_atom": 7, "magnetic_order": "none"}, "notes_on_the_results": {"notes": ["The conductivity would be 4% higher without four-phonon scattering, and 1% lower in the relaxation-time approximation.", "Our own correction for the longest sound waves, which phono3py's mesh samples poorly, gives 15% of the conductivity.", "By the fitted force constants, the lowest optical mode at Γ is 90 cm⁻¹, moving the atoms mostly along a, with 56% of its kinetic energy on In and 35% on Sb; and the lowest mode of the waves that double the cell, at q = (0, 1/2, 0), is 73 cm⁻¹, moving the atoms mostly along a, with 46% of its kinetic energy on In, 37% on Sb and 12% on N.", "A separate calculation of its harmonic spectrum, by frozen waves, found no imaginary mode at its own wavevectors."]}, "run_times": {"this_property": ["Drawing of randomly displaced supercells: 2 s on 4 vCPUs (Intel Xeon).", "r²SCAN single point, 82 runs: from 7 s (48 atoms, 9 k-points) to 43 s (80 atoms, 18 k-points) on 16 vCPUs (AMD EPYC), summing to 21 min.", "r²SCAN single point, 8 runs (48 atoms, 2×2×2 k-mesh): 13 to 22 s each on 4 vCPUs (AMD EPYC), summing to 2.3 min.", "r²SCAN DFPT permittivity and Born charges with their ground state (16 atoms, 72 k-points, 336-point k-mesh for the density and further k-points of its own for the field's response): 92 s on 16 vCPUs (AMD EPYC).", "phono3py and FourPhonon, phonon Boltzmann transport with three-phonon scattering and randomly sampled four-phonon processes, after a fit of force constants to given forces (16 atoms, 441 three-phonon q-points): 3.5 min on 16 vCPUs (AMD EPYC).", "Together these used 7.2 vCPU-hours."]}}